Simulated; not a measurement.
{"formula": "Gd0.25Y1.75Ti2O7", "space_group": "Fd-3m", "property": "random alloy", "of": {"alloy": "(Gd1-xYx)2Ti2O7", "x": 0.875}, "method": {"name": "r²SCAN on a special quasirandom cell of 88 atoms, at 0 K and without the entropy of mixing; the gap is HSE06's without spin–orbit coupling, from that cell's highest filled level to its lowest empty one", "program": "The DFT code, and icet 4.0 for the arrangement", "known_error": "In our tests on 35 oxides of early transition metals to which it gave over 4 eV, HSE06's gap was always wider than the measured one, mostly an edge of absorption, by 1.0 eV on average."}, "notes": ["The gap is that of one small arrangement, whose outermost levels may lie on a few atoms, so it can differ in a larger cell.", "In our tests two codes' mixing energies differed by up to 1.3 meV per atom, which here would be 0.07 eV in the interaction parameter.", "r²SCAN can choose the wrong magnetic order for an end member, or give one to a crystal that really has none.", "The cell holds only 2 Gd atoms, so it is a rough stand-in for a random alloy.", "The distances are means over each shared site's 8 nearest atoms."], "caution": "Some of these results are doubtful; see the notes after them.", "structure": {"origin_choice": 2, "cell": {"a": 10.105}, "sites": [[{"Gd": 0.125, "Y": 0.875}, "16c", 0, 0, 0], ["Ti", "16d", 0.5, 0.5, 0.5], ["O", "8a", 0.125, 0.125, 0.125], ["O", "48f", 0.4206, 0.125, 0.125]], "relaxed_in": "r²SCAN", "starting_structure": "one between the relaxed Gd2Ti2O7 and Y2Ti2O7, both begun in the structure of Gd2Ti2O7, which is a calculated one from the Materials Project"}, "values": {"band_gap_eV": 4.48, "mixing_energy_meV_per_atom": 0.0, "interaction_parameter_eV_per_shared_site": 0.002, "formation_energy_eV_per_atom": -3.639, "net_spin_moment_μB_per_atom": 0.0, "mean_sizes_of_spin_moments_in_atomic_spheres_μB": {"Gd": 6.83}, "density_g_per_cm3": 5.18, "volume_Å3_per_atom": 11.73, "volume_above_vegards_law_percent": 0.0, "mean_nearest_neighbour_distances_Å": {"Gd–O": 2.43, "Y–O": 2.41}}, "ground_state": {"method": "r²SCAN", "program": "dft", "energy_above_hull_meV_per_atom": 7}, "notes_on_the_results": {"notes": ["By a learned potential, Gd2Ti2O7 would distort in this structure and gain 2 meV per atom. Its energy and volume leave that out, while the alloy's cell was free to distort, so the mixing energy may be too low, and the departure from Vegard's law may be the distortion's.", "Among measured and predicted phases the hull is of Y2Ti2O7 (P2_1) and Gd2Ti2O7 (Fd-3m), and lies 7 meV per atom below the end members in this structure, from which the mixing energy is taken.", "The cell's spins were started in the antiferromagnetic order that was found for Gd2Ti2O7. No other start was tried, so a lower state may exist, and a real alloy's spins may be disordered. The mixing energy is taken from each end member's own lowest state, which for Y2Ti2O7 has no moments.", "The structure is the supercell's average, in Gd2Ti2O7's symmetry, and the atoms lie up to 0.04 Å from its sites. A learned potential took the relaxation's first steps, and DFT finished it.", "The formation energy is relative to ferromagnetic hcp Gd, hcp Y (ferromagnetic in r²SCAN, unlike the real metal; the moments lower that metal by about 40 meV per Y atom), ω-Ti (lower in r²SCAN than its usual form) and O₂ molecules.", "The Y₂Ti₂O₇ on the hull lies 9 meV per atom below a measured form, which is in space group Fd-3m (COD 4030878)."]}, "run_times": {"this_property": ["r²SCAN single point, 4 runs (22 atoms, 4×4×4 k-mesh, spin-polarised): from 10 s to 14 s (both of those: light settings) on 4 vCPUs (AMD EPYC), summing to 47 s.", "r²SCAN single point, 5 runs (spin-polarised): from 10 s (22 atoms, 6×6×6 k-mesh) to 22 s (44 atoms, 32 k-points, light settings) on 16 vCPUs (AMD EPYC), summing to 80 s.", "r²SCAN relaxation (22 atoms, 4×4×4 k-mesh, spin-polarised, 5 steps): 10 s on 16 vCPUs (AMD EPYC).", "r²SCAN single point with band energies, 2 runs (22 atoms, 6×6×6 k-mesh, spin-polarised): 20 s (bands at 8 k-points) and 26 s (bands at 51 k-points) on 16 vCPUs (AMD EPYC).", "The learned potential PET-MAD, first guess at the structure, which DFT may not use (22 atoms): 15 s on 4 vCPUs (Intel Xeon).", "r²SCAN single point, 2 runs (22 atoms): 10 s (4×4×4 k-mesh, spin-polarised) and 12 s (6×6×6 k-mesh) on 4 vCPUs (AMD EPYC).", "r²SCAN single point (88 atoms, 45 k-points, spin-polarised): 4.8 min on 16 vCPUs (AMD EPYC).", "r²SCAN relaxation (22 atoms, 4×4×4 k-mesh, 5 steps): 13 s on 4 vCPUs (AMD EPYC).", "r²SCAN relaxation (88 atoms, 12 k-points, spin-polarised, 7 steps): 3.0 min on 16 vCPUs (AMD EPYC).", "r²SCAN single point with band energies, 2 runs (22 atoms, 4×4×4 k-mesh): 8 s (bands at 5 k-points) and 10 s (bands at 20 k-points) on 4 vCPUs (AMD EPYC).", "r²SCAN single point with band energies, 2 runs (88 atoms, 45 k-points, spin-polarised): 6.6 min (bands at 14 k-points) and 6.6 min (bands at 36 k-points) on 16 vCPUs (AMD EPYC).", "The learned potential PET-OMat, relaxations of the shaken end members, with the choice of their supercell (88 atoms): 84 s on 4 vCPUs (Intel Xeon).", "icet and the learned potential PET-OMat, search for a special quasirandom structure, and its relaxation to start DFT from (88 atoms): 1.7 min on 4 vCPUs (AMD EPYC).", "HSE06 single point with band energies (88 atoms, 8 k-points, bands at 1 k-point, spin-polarised): 3.2 min on 32 vCPUs (AMD EPYC).", "Together these used 8.2 vCPU-hours.", "Its runs, timed or not, include those on its pure end members."]}}